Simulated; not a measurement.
{"formula": "CrNbF6", "space_group": "I4/mmm", "property": "vacancy", "of": {"defect": "Nb vacancy", "charge": 0}, "method": {"name": "r²SCAN+U (U = 1 eV on Cr) supercell, relaxed in a fixed cell", "program": "dft", "known_error": ""}, "notes": ["Only the neutral defect was calculated, though in a crystal with a gap a charged one may cost less.", "The remaining notes are on the crystal's structure and ground state.", "A real form can lie above another if it is made at high pressure or temperature. DFT can also misrank two forms, as r²SCAN puts rutile above anatase, and hcp Co above bcc.", "r²SCAN+U can choose the wrong magnetic order, or give one to a crystal that really has none."], "caution": "The crystal's structure or ground state is in some doubt; see the notes after the results.", "structure": {"cell": {"a": 5.659, "c": 8.593}, "sites": [["Cr", "2a", 0, 0, 0], ["Nb", "2b", 0, 0, 0.5], ["F", "4e", 0, 0, 0.2776], ["F", "8h", 0.2474, 0.2474, 0]], "relaxed_in": "r²SCAN+U (U = 1 eV on Cr)", "starting_structure": "a calculated one from the Materials Project"}, "values": {"formation_energy_with_its_atom_put_in_its_element_eV": null, "element_as": null, "change_of_net_moment_muB": null}, "ground_state": {"method": "r²SCAN+U", "program": "dft", "energy_above_hull_meV_per_atom": 41, "magnetic_order": "antiferromagnetic"}, "notes_on_the_results": {"notes": ["Its energy isn't settled. It changes the moments of atoms over 5.7 Å away by up to 0.6 μB, so the supercell has left the crystal's magnetic state. In a supercell of 64 atoms that repeats every 11.3 Å, the calculation gave 6.55 eV for the vacancy, against bcc Nb (space group Im-3m). The vacancy is set against the supercell relaxed without it, which lies 0.06 eV under the undistorted crystal. The cell's net moment changed by 5.00 μB. A lone vacancy's energy in this crystal may be very different, so nothing here counts as a value. A learned potential (PET-OMat) finds the crystal itself ready to distort, as DFT does, so DFT started from the undistorted crystal. There was no general search for other minima, and one may be lower. Five further starting structures for DFT had a new bond or two between the vacancy's anions, or one anion moved into the empty site. One of the first kind gave the lowest form, though those anions moved apart again. Its lead over the other forms may include the crystal's own gain.", "The remaining notes are on the crystal's structure and ground state.", "Another structure of this formula, one built by analogy with a form of NbVF₆, in space group P-1, lies 9 meV per atom below the crystal.", "The crystal has moments on Nb, which has no U, and in our tests on such compounds the gap in r²SCAN+U was typically a third of HSE06's."]}, "run_times": {"this_property": ["The learned potential PET-OMat, relaxations of a supercell with a vacancy (63 atoms, 1 defect position): 1.9 min on 16 vCPUs (AMD EPYC).", "r²SCAN+U relaxation in a fixed cell, 21 runs (2×2×2 k-mesh, spin-polarised): from 70 s (63 atoms, 14 steps) to 14 min (63 atoms, 39 steps) on 16 vCPUs (AMD EPYC), summing to 2.1 h.", "r²SCAN+U single point (16 atoms, 32 k-points, spin-polarised): 12 s on 4 vCPUs (AMD EPYC).", "r²SCAN+U single point, 3 runs (spin-polarised): from 10 s (16 atoms, 300 k-points) to 6.0 min (63 atoms, 75 k-points) on 16 vCPUs (AMD EPYC), summing to 12 min.", "Together these used 38 vCPU-hours.", "Its runs, timed or not, include those on the perfect crystal, but not any shared ones behind its element's energy."]}}